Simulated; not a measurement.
{"material": "amorphous SiO₂/largely crystalline HfO₂ with an oxide layer of 75% Ac and 25% Pm", "family": "dipole layers between amorphous silica and largely crystalline hafnia", "design": {"dopant": "Ac", "codopant": "Pm", "share": 25}, "added_cations_1e14_per_cm2": {"Ac": 5.44, "Pm": 1.81}, "method": "Learned potentials made this structure. NEP89 quenched the two films, and PET-MAD relaxed them, and then, with every mass set to 25 u, melted the middle of the stack at 5000 K, held it at 3200 K for 4.5 ps, cooled it to 1400 K in 9 ps and then to 100 K, and relaxed it. r²SCAN in our DFT code at 500 eV (PAW, Γ point, dipole correction) then relaxed it for up to 12 steps, towards 0.12 eV/Å. Atoms tagged 0 stayed where the potentials put them, and those tagged 2 moved as one body. The undoped stacks' and crystalline oxides' values were calculated beforehand in our DFT code, with the same PAW files. A threshold shift is the vacuum step of a blank, which is the same stack with a layer of HfO₂, less this stack's. The learned potential is poor for open 4f shells, so it melted La in place of Pm, and only the DFT relaxation tells the two apart. There Pm is trivalent, with its 4f electrons held in the core, so their levels are left out of the gap.", "check_against_measurements": "This method missed its check: for six elements, differences between mean shifts were 0.32 V off, where 0.25 was allowed and predicting no change gives 0.44. That supports a large change's direction, and not its size. The other quantities are unchecked. No measured shift was compared for Ac. No measured shift was compared for Pm.", "limits": "There is no silicon channel, gate metal or fixed charge, and the layer was put at the interface by hand. The potentials have no explicit long-range electrostatics. PET-MAD's energies favour large dipoles more than r²SCAN's do, so it probably exaggerates differences between layers. The slab's free faces can set its gap. The melt's height is fixed by an assumed volume for each oxide, which the added thickness mostly repeats.", "note": "This is one small glass. Its step scatters from glass to glass by 0.6 to 1.2 V, depending on the layer, so only the mean of many is a prediction. A state's shares are as our DFT code divides it among the atoms, and another division would give other shares.", "caution": "Some of these results are doubtful; see the notes after them.", "zero_of_the_shifts": "The blank only adds HfO₂ to HfO₂, which should shift nothing, yet its vacuum step lies 0.26 ± 0.05 V from that of the stack with no layer, for an unknown cause. So the zero of these shifts is unsure by about that much, and those from the blank were mostly more negative than the measured ones.", "threshold_shift_of_all_cells_V": {"mean": -0.536, "standard_error": 0.059, "cells": 127, "mean_from_the_stack_with_no_layer": -0.267}, "r2SCAN": {"vacuum_step_hafnia_less_silica_eV": -1.069, "slab_gap_eV": 4.229, "highest_filled_state_shares": {"O": 0.95, "Si": 0.04, "Hf": 0.01, "Pm": 0.0, "Ac": 0.01}, "lowest_empty_state_shares": {"O": 0.47, "Si": 0.01, "Hf": 0.44, "Pm": 0.02, "Ac": 0.05}, "threshold_shift_V": -0.575, "largest_force_left_eV_per_angstrom": 0.103, "dopants": {"Ac": {"effective_coordination_number": 6.26, "oxygen_bond_angstrom": 2.595, "share_of_its_oxygens_on_Si": 0.29, "share_of_its_oxygens_on_Hf": 0.8}, "Pm": {"effective_coordination_number": 5.83, "oxygen_bond_angstrom": 2.404, "share_of_its_oxygens_on_Si": 0.67, "share_of_its_oxygens_on_Hf": 0.33}}, "Si_O_Si_bridges": 43, "oxygens_on_one_Si": 11, "O_O_bonds": 0}, "structure_from_the_learned_potentials": {"cell_angstrom": [10.5, 10.5, 29.0], "elements": "O Si Si O O Si Si O O Si O O Si O O O O O Si O O O O O O O O O Si O O Si O O O Si Si O O O Si O O O Si O O Si O O Si Si Si O Si O O O O Si O O Si Si Si O Si Si O O O O O O Hf O Hf Hf O O O O Hf Hf O Hf O O O O O O Hf Hf O O Hf Hf O O Hf O O Hf Hf O O O O Hf Hf O O Hf O O Hf O O O O O Hf O O Hf O Hf O Hf O O O O Hf O O O Hf O O O O Hf O Pm O O O Ac O Ac O Pm Ac O O Ac O O Ac Ac O O", "tags": "01110100000101101000111101010101000000001111011110100011100101011101100111221122212122111222121122112212222111121121112212121211122222121122112111111111111111111111", "positions_angstrom": [[0.079, 10.281, 7.526], [9.388, 5.286, 12.859], [6.199, 6.421, 10.0], [0.984, 3.91, 9.735], [1.404, 2.57, 7.322], [6.568, 3.652, 8.894], [5.028, 10.358, 6.89], [2.867, 2.865, 5.212], [10.083, 4.404, 7.545], [9.795, 4.608, 5.934], [2.537, 8.238, 8.294], [7.803, 3.112, 9.818], [1.362, 2.436, 5.7], [9.196, 8.729, 11.623], [9.406, 2.318, 11.852], [9.0, 10.304, 5.366], [5.245, 7.708, 9.672], [5.268, 10.115, 8.469], [1.043, 3.939, 8.121], [8.203, 4.44, 5.583], [8.691, 9.162, 9.072], [5.475, 5.612, 11.294], [7.138, 0.942, 16.53], [0.76, 8.958, 10.046], [4.459, 1.349, 6.586], [0.359, 0.054, 12.152], [0.972, 0.906, 5.31], [6.863, 2.538, 12.32], [0.024, 10.211, 5.888], [5.609, 3.09, 14.958], [4.045, 9.175, 6.357], [8.062, 3.08, 11.423], [6.815, 3.069, 7.366], [0.403, 8.743, 5.367], [2.076, 5.134, 7.727], [9.358, 0.05, 8.578], [3.682, 5.298, 7.949], [0.218, 3.483, 5.173], [10.279, 6.094, 5.484], [7.656, 1.917, 5.247], [4.338, 4.374, 10.818], [1.258, 8.087, 12.538], [0.31, 5.111, 12.068], [5.359, 10.355, 14.852], [0.621, 7.326, 6.107], [3.894, 5.329, 9.51], [8.217, 4.685, 11.875], [5.297, 9.342, 9.925], [6.76, 9.608, 10.692], [2.228, 7.192, 5.896], [0.311, 9.017, 11.635], [4.264, 2.882, 6.058], [7.805, 0.562, 6.112], [8.265, 0.832, 7.657], [0.158, 1.436, 11.283], [5.248, 3.292, 9.833], [6.555, 5.312, 8.866], [6.435, 10.212, 6.107], [4.238, 3.925, 7.315], [1.284, 5.138, 10.759], [4.31, 6.599, 7.195], [1.169, 6.514, 9.96], [3.308, 7.849, 6.905], [6.832, 10.215, 15.516], [1.13, 7.803, 8.972], [10.036, 0.948, 9.796], [7.058, 3.302, 5.795], [8.08, 8.657, 10.481], [2.733, 5.059, 11.517], [5.545, 3.432, 5.178], [0.199, 7.421, 7.691], [1.468, 2.265, 11.727], [7.586, 4.966, 19.387], [4.28, 7.05, 19.972], [4.268, 3.584, 22.301], [0.386, 3.587, 23.775], [8.53, 6.625, 18.413], [3.614, 0.267, 15.978], [5.683, 5.339, 21.818], [3.154, 5.334, 22.013], [2.828, 0.083, 23.824], [0.985, 6.065, 15.559], [6.932, 1.833, 23.401], [8.495, 3.253, 18.732], [8.405, 5.335, 22.013], [6.932, 8.833, 23.402], [3.229, 1.426, 14.401], [6.95, 8.856, 16.43], [3.23, 8.495, 14.812], [8.077, 7.083, 23.825], [5.637, 3.587, 23.773], [5.681, 1.837, 21.816], [6.117, 2.948, 16.807], [1.683, 8.832, 23.403], [9.989, 4.992, 18.096], [9.967, 3.338, 20.161], [1.682, 5.333, 23.404], [4.269, 7.084, 22.302], [1.569, 10.136, 19.28], [0.621, 3.051, 15.716], [1.682, 1.833, 23.401], [0.387, 0.087, 23.775], [7.997, 9.961, 14.428], [9.52, 3.584, 22.301], [9.519, 7.086, 22.302], [0.386, 7.089, 23.777], [0.432, 1.838, 21.818], [5.326, 4.749, 17.641], [9.597, 0.073, 20.227], [8.376, 7.849, 14.884], [5.625, 5.483, 19.55], [3.155, 8.833, 22.013], [2.575, 7.648, 17.433], [10.061, 4.735, 16.023], [8.078, 0.083, 23.824], [3.977, 5.761, 14.06], [1.521, 8.04, 15.781], [4.421, 3.832, 20.138], [2.827, 7.081, 23.826], [3.154, 1.836, 22.012], [6.595, 7.207, 18.64], [8.404, 8.835, 22.013], [3.198, 8.739, 19.144], [2.828, 3.583, 23.827], [1.641, 7.548, 19.759], [9.518, 0.085, 22.3], [6.671, 2.254, 18.835], [4.195, 1.98, 19.351], [4.303, 0.076, 20.041], [4.268, 0.085, 22.3], [5.636, 0.088, 23.774], [0.433, 5.339, 21.819], [8.404, 1.835, 22.011], [5.636, 7.087, 23.777], [0.034, 8.79, 19.749], [0.433, 8.837, 21.817], [8.677, 6.481, 16.368], [8.077, 3.612, 16.778], [6.933, 5.333, 23.403], [5.683, 8.837, 21.818], [9.616, 6.954, 20.158], [4.354, 1.735, 17.338], [8.078, 3.583, 23.826], [0.545, 1.511, 19.691], [9.068, 8.645, 18.339], [6.137, 4.792, 13.567], [7.596, 7.108, 10.442], [9.351, 4.337, 14.155], [4.3, 3.4, 12.167], [5.012, 1.114, 12.634], [4.262, 9.755, 11.086], [2.184, 3.536, 13.67], [2.255, 2.484, 19.259], [3.428, 7.442, 12.644], [4.956, 7.143, 16.282], [9.07, 6.762, 13.365], [10.178, 8.786, 15.452], [10.106, 0.805, 15.822], [9.843, 1.718, 18.094], [4.472, 9.402, 17.608], [1.416, 5.193, 19.623], [6.847, 9.808, 18.809], [1.744, 10.239, 16.317], [6.536, 6.996, 14.502]]}, "structure_after_r2SCAN": {"cell_angstrom": [10.5, 10.5, 29.0], "elements": "O Si Si O O Si Si O O Si O O Si O O O O O Si O O O O O O O O O Si O O Si O O O Si Si O O O Si O O O Si O O Si O O Si Si Si O Si O O O O Si O O Si Si Si O Si Si O O O O O O Hf O Hf Hf O O O O Hf Hf O Hf O O O O O O Hf Hf O O Hf Hf O O Hf O O Hf Hf O O O O Hf Hf O O Hf O O Hf O O O O O Hf O O Hf O Hf O Hf O O O O Hf O O O Hf O O O O Hf O Pm O O O Ac O Ac O Pm Ac O O Ac O O Ac Ac O O", "tags": "01110100000101101000111101010101000000001111011110100011100101011101100111221122212122111222121122112212222111121121112212121211122222121122112111111111111111111111", "positions_angstrom": [[0.079, 10.281, 7.526], [9.26, 5.177, 12.584], [6.389, 6.37, 9.964], [0.988, 3.868, 9.716], [1.404, 2.57, 7.322], [6.636, 3.572, 8.9], [5.028, 10.358, 6.89], [2.867, 2.865, 5.212], [10.083, 4.404, 7.545], [9.795, 4.608, 5.934], [2.537, 8.238, 8.294], [7.801, 2.781, 9.721], [1.362, 2.436, 5.7], [9.229, 8.841, 11.622], [9.476, 2.217, 11.822], [9.0, 10.304, 5.366], [5.503, 7.614, 9.4], [5.268, 10.115, 8.469], [1.043, 3.939, 8.121], [8.203, 4.44, 5.583], [8.717, 9.149, 9.059], [5.524, 5.654, 11.229], [6.968, 0.693, 16.083], [0.837, 8.899, 10.113], [4.459, 1.349, 6.586], [0.455, 0.023, 12.207], [0.972, 0.906, 5.31], [6.902, 2.406, 12.246], [0.024, 10.211, 5.888], [5.273, 2.949, 14.605], [4.045, 9.175, 6.357], [8.101, 2.89, 11.318], [6.815, 3.069, 7.366], [0.403, 8.743, 5.367], [2.076, 5.134, 7.727], [9.358, 0.05, 8.578], [3.682, 5.298, 7.949], [0.218, 3.483, 5.173], [10.279, 6.094, 5.484], [7.656, 1.917, 5.247], [4.379, 4.416, 10.748], [1.256, 8.02, 12.647], [0.282, 4.919, 12.039], [5.295, 10.138, 14.328], [0.621, 7.326, 6.107], [3.922, 5.384, 9.488], [8.211, 4.554, 11.484], [5.354, 9.182, 9.829], [6.757, 9.569, 10.652], [2.228, 7.192, 5.896], [0.359, 8.976, 11.691], [4.264, 2.882, 6.058], [7.805, 0.562, 6.112], [8.265, 0.832, 7.657], [0.27, 1.381, 11.252], [5.265, 3.312, 9.77], [6.766, 5.216, 8.902], [6.435, 10.212, 6.107], [4.238, 3.925, 7.315], [1.269, 5.079, 10.76], [4.31, 6.599, 7.195], [1.114, 6.461, 9.957], [3.308, 7.849, 6.905], [6.717, 9.974, 15.064], [1.135, 7.77, 8.987], [10.093, 0.875, 9.796], [7.058, 3.302, 5.795], [8.124, 8.673, 10.488], [2.737, 5.081, 11.466], [5.545, 3.432, 5.178], [0.199, 7.421, 7.691], [1.609, 2.179, 11.575], [7.38, 4.553, 18.956], [4.043, 6.618, 19.511], [4.078, 3.144, 21.828], [0.196, 3.147, 23.302], [8.312, 6.22, 18.024], [3.479, -0.175, 15.482], [5.493, 4.899, 21.345], [2.964, 4.894, 21.54], [2.638, -0.357, 23.351], [0.797, 5.728, 15.063], [6.742, 1.394, 22.928], [8.297, 2.847, 18.246], [8.215, 4.895, 21.54], [6.742, 8.393, 22.928], [3.119, 1.175, 14.09], [6.779, 8.606, 15.977], [3.281, 8.369, 14.449], [7.887, 6.643, 23.352], [5.447, 3.147, 23.3], [5.491, 1.397, 21.343], [5.876, 2.585, 16.396], [1.493, 8.392, 22.93], [9.793, 4.614, 17.653], [9.758, 2.906, 19.7], [1.492, 4.893, 22.931], [4.079, 6.645, 21.829], [1.36, 9.73, 18.798], [0.381, 2.863, 15.15], [1.492, 1.394, 22.928], [0.197, -0.353, 23.302], [7.945, 9.712, 14.05], [9.33, 3.144, 21.828], [9.329, 6.646, 21.828], [0.196, 6.649, 23.304], [0.242, 1.398, 21.345], [5.083, 4.365, 17.238], [9.396, -0.334, 19.757], [8.235, 7.614, 14.543], [5.428, 5.076, 19.11], [2.965, 8.393, 21.54], [2.383, 7.339, 16.867], [9.81, 4.48, 15.604], [7.888, -0.357, 23.351], [3.926, 5.647, 13.895], [1.38, 7.748, 15.174], [4.214, 3.397, 19.688], [2.637, 6.641, 23.353], [2.964, 1.396, 21.539], [6.384, 6.813, 18.216], [8.214, 8.395, 21.54], [2.982, 8.34, 18.632], [2.638, 3.144, 23.354], [1.427, 7.138, 19.199], [9.328, -0.355, 21.827], [6.502, 1.868, 18.42], [3.966, 1.553, 18.904], [4.079, -0.35, 19.597], [4.077, -0.355, 21.827], [5.446, -0.351, 23.301], [0.243, 4.899, 21.346], [8.214, 1.396, 21.538], [5.446, 6.648, 23.304], [-0.166, 8.378, 19.265], [0.243, 8.398, 21.344], [8.466, 6.189, 15.995], [7.82, 3.321, 16.345], [6.743, 4.893, 22.93], [5.493, 8.398, 21.345], [9.44, 6.536, 19.727], [4.19, 1.339, 16.922], [7.888, 3.143, 23.353], [0.32, 1.098, 19.182], [8.812, 8.231, 17.95], [6.19, 4.542, 13.332], [7.731, 7.1, 10.473], [8.783, 4.303, 13.861], [4.377, 3.454, 12.06], [4.84, 1.058, 12.33], [4.245, 9.336, 10.985], [2.356, 3.568, 13.702], [2.038, 2.07, 18.784], [3.525, 7.344, 12.438], [4.849, 6.81, 15.922], [9.07, 6.692, 12.981], [10.034, 8.441, 15.154], [10.016, 0.53, 15.179], [9.668, 1.354, 17.575], [4.32, 9.038, 17.183], [1.256, 4.765, 19.169], [6.661, 9.483, 18.356], [1.583, 9.889, 15.77], [6.462, 6.725, 14.043]]}, "notes_on_the_results": {"known_limit": "Where our DFT code holds a lanthanide's 4f shell in the core, it uses pslibrary's PAW files with an added f projector. That projector was set by agreement with VASP, so a repeat in VASP isn't wholly independent. "}, "run_times": ["melt and quench of 2 cells with the learned potential PET-MAD, 64 runs (164 atoms): 2,032 to 6,404 s each on 4 vCPUs (AMD EPYC, Intel Xeon).", "r²SCAN relaxation in our DFT code, 127 runs (164 atoms): 385 to 2,608 s each on 16 vCPUs (AMD EPYC, Intel Xeon).", "HSE06 single point in our DFT code, 4 runs (164 atoms): 927 to 1,540 s each on 16 vCPUs (AMD EPYC)."]}